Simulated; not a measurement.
{"formula": "Na2TbInCl6", "space_group": "R3", "property": "refractive index and optical absorption", "method": {"name": "r²SCAN+rVV10 by independent particles, moved to HSE06's gap, without excitons, local fields, phonons or spin–orbit coupling", "program": "our DFT code", "known_error": "We have no test with 4f electrons held in the core, and in our tests on 54 other crystals with direct gaps over 1.2 eV, it missed the refractive index measured below the gap by 3% on average."}, "notes": ["The 4f electrons of Tb are held in the core, so every transition from or to them is missing, and the real crystal can absorb light below these onsets.", "Spin–orbit coupling, which is left out, may lower the onsets.", "The onsets rest on HSE06's gap, which is too narrow in such halides, and leave out excitons, which lower a real edge and so take back part of that error. In our tests on five, that gap lay from 1.5 eV under the measured edge of absorption to 0.3 above it.", "Coordinates of k are in the reciprocal axes of the conventional cell.", "The remaining notes are on the crystal's structure and ground state.", "Tb is calculated as trivalent, with its 4f electrons held in the core, so their moment and levels are left out. Its PAW file is pslibrary's, regenerated with an added f projector that was set by agreement with VASP.", "The gap in r²SCAN+rVV10 is usually too narrow, but the 4f levels that are left out, above all Pr's and Tb's, can really lie inside a wide gap, and make the real one narrower still."], "structure": {"cell": {"a": 7.073, "c": 19.082}, "sites": [["Na", "3a", 0, 0, 0], ["Na", "3a", 0, 0, 0.4824], ["Tb", "3a", 0, 0, 0.6787], ["In", "3a", 0, 0, 0.2042], ["Cl", "9b", 0.008, 0.3283, 0.748], ["Cl", "9b", 0.0203, 0.6038, 0.2543]], "relaxed_in": "r²SCAN+rVV10", "starting_structure": "a calculated one from the Alexandria database"}, "values": {"refractive_index_at_long_wavelengths": 1.79, "electronic_permittivity": 3.2, "refractive_index_at_589_nm": 1.83, "refractive_index_at_589_nm_by_polarisation": {"across c": 1.84, "along c": 1.83}, "birefringence_at_long_wavelengths": 0.011, "birefringence_at_589_nm": 0.009, "abbe_number": 23, "onset_of_direct_absorption_at_1_per_μm_eV": 4.6, "onset_above_band_gap_eV": 0.0, "onset_of_direct_absorption_at_10_per_μm_eV": 4.72, "direct_absorption_at_589_nm_per_μm": 0, "efficiency_of_an_ideal_solar_cell_0.5_μm_thick_by_direct_absorption_percent": 0.0}, "ground_state": {"method": "r²SCAN+rVV10", "program": "our DFT code", "energy_above_hull_meV_per_atom": 38, "magnetic_order_without_4f_moments": "none"}, "notes_on_the_results": {"notes": ["Every transition is moved up by 0.62 eV, which makes the least direct gap 4.60 eV, as in HSE06. That is also its band gap.", "The transition across r²SCAN+rVV10's least direct gap, at the zone-boundary point k = (0, 0, 1.5), is allowed: its Kane energy 2|p|²/m is 1.19 eV, as a mean over polarisations (0.00 across c and 3.6 along c).", "The polarisations' onsets lie close together: their spread, from where one reaches 1 per μm to where all do, is 0.02 eV.", "Up to 12 eV, the mean ε₂, smoothed by 0.1 eV, has 5 peaks, of which the lowest in energy and the most prominent are 4.1 at 4.9 eV, 2.1 at 5.9 eV, 4.3 at 7.4 eV and 3.5 at 9.3 eV."]}, "run_times": {"this_property": ["Our DFT code, HSE06 single point with band energies (10 atoms, 25 k-points, bands at 3 k-points): 66 s on 16 vCPUs (Intel Xeon).", "Our DFT code, r²SCAN+rVV10 single point with independent-particle optics (10 atoms, 4×4×4 k-mesh, 97 bands, k·p interpolation between the k-points): 59 s on 4 vCPUs (Intel Xeon).", "Our DFT code, r²SCAN+rVV10 single point with independent-particle optics (10 atoms, 4×4×4 k-mesh, 1 k-point for the optics, 30 empty bands): 69 s on 4 vCPUs (Intel Xeon).", "Together these used 26 vCPU-minutes."]}}